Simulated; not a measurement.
{"formula": "Rb3La3NpSe8", "space_group": "R-3m", "property": "orbital make-up of the electronic states", "method": {"name": "r²SCAN+rVV10, with Löwdin's projections of the states", "program": "our DFT code", "known_error": "In our tests on 61 crystals, our DFT code and VASP agreed within 0.05 eV on a centre and 1 point on a share nine times in ten, but another choice of orbitals often changes a share by 10 to 60% of itself, and typically moves a centre by 0.1 eV, or by 0.3 for an early metal's d and 0.7 for a metal's p."}, "notes": ["Our DFT code projects the states on free atoms' orbitals, made orthogonal by Löwdin's method, and our own script averages over energy, so counts and shares are approximate.", "A shell's centre is the mean energy of the middle 80% of its filled states, over all its element's atoms, and its marks are the means around their 10% and 90% points. Its count includes its share of the bonds, so a formally empty shell has one too.", "Energies are from the valence-band top, and states are counted down to −12 eV, or −17 for Rb 4p, La 5d, Np 6d and Se 4p. A shell may have gaps between its marks, so its centre is a mean and needn't be a level. Weight in a distant band can pull a mark far out, and the centre too.", "In reality the 5f states of Np are much changed by spin–orbit coupling and by correlation, which are left out, so their figures are only a rough guide.", "The shares of the highest filled and the lowest empty state are means over any states that are degenerate with them. Those within 0.3 eV can differ, since a flatter band nearby can outweigh that state.", "The rest of the states lies in shells that aren't named, such as most elements' outer s, or in no orbital, as between the atoms. Most metals' empty p shells aren't projected on, so their neighbours' counts and shares take in part of that weight.", "The d shells of La and Np are wide enough to take in part of the neighbours' states, so their weight in the filled states can be too high.", "The f shell of La is empty in the free atom, so its count is mixed in from other states, and its weight in the filled states depends much on the projection.", "These states are calculated without spin–orbit coupling, which would split Rb 4p and Se 4p.", "The remaining notes are on the crystal's structure and ground state.", "A partly filled 5f shell has several states in r²SCAN, and a calculation can end in one that is up to 0.1 eV per atom above the lowest, with another gap and another ranking of the magnetic orders.", "The ground state's moments on neptunium are the spins alone, without the orbital moments that spin–orbit coupling brings. The real moments on neptunium, and their order, may be quite different, or they may vanish.", "r²SCAN puts the filled 5f levels of neptunium too high and the empty ones too low, so the real gap may be much wider than r²SCAN's.", "With spin–orbit coupling a gap in r²SCAN+rVV10 is usually too narrow, so it needn't be nearer the real one than the gap without.", "r²SCAN+rVV10 can choose the wrong magnetic order, or give one to a crystal that really has none."], "caution": "The crystal's structure or ground state is in some doubt; see the notes after the results.", "structure": {"cell": {"a": 8.748, "c": 23.907}, "sites": [["Rb", "9d", 0.5, 0, 0.5], ["La", "9e", 0.5, 0, 0], ["Np", "3a", 0, 0, 0], ["Se", "6c", 0, 0, 0.2652], ["Se", "18h", 0.158, 0.842, 0.065]], "relaxed_in": "r²SCAN+rVV10", "starting_structure": "a calculated one from the Alexandria database"}, "values": {"filled_shells": {"Rb 4p": {"electrons_per_atom": 6.0, "centre_eV": -10.28, "lower_mark_eV": -10.6, "upper_mark_eV": -10.1}, "La 5d": {"electrons_per_atom": 1.7, "centre_eV": null, "lower_mark_eV": null, "upper_mark_eV": -1.0}, "La 4f": {"electrons_per_atom": 0.2, "centre_eV": -0.86, "lower_mark_eV": -3.5, "upper_mark_eV": -0.4}, "Np 6d": {"electrons_per_atom": 2.3, "centre_eV": null, "lower_mark_eV": null, "upper_mark_eV": -1.3}, "Np 5f": {"electrons_per_atom": 3.9, "centre_eV": -0.53, "lower_mark_eV": -1.4, "upper_mark_eV": -0.1}, "Se 4p": {"electrons_per_atom": 4.8, "centre_eV": -1.35, "lower_mark_eV": -2.3, "upper_mark_eV": -0.5}}, "shares_within_0.3_eV_of_the_valence_band_top_percent": {"Np 5f": 61, "Se 4p": 34, "La 5d": 2, "La 4f": 1, "the rest": 2}, "shares_within_0.3_eV_of_the_conduction_band_bottom_percent": {"Np 5f": 78, "Se 4p": 13, "La 5d": 5, "La 4f": 2, "the rest": 2}, "shares_of_the_highest_filled_state_percent": {"Np 5f": 55, "Se 4p": 41, "La 4f": 2, "La 5d": 1, "the rest": 2}, "shares_of_the_lowest_empty_state_percent": {"Np 5f": 82, "La 5d": 8, "Se 4p": 7, "La 4f": 1, "the rest": 2}}, "ground_state": {"method": "r²SCAN+rVV10", "program": "our DFT code", "energy_above_hull_meV_per_atom": 23, "magnetic_order": "antiferromagnetic", "kind_of_order_is_decided_in_this_method": false}, "notes_on_the_results": {"notes": ["Part of La 5d lies far down, among the s bands, which pull its lower mark down to −10.4 eV, and can pull its centre too, which comes out at −2.44 eV, so neither is given as a value.", "Part of Np 6d lies far down, among the s bands, which pull its lower mark down to −11.5 eV, and can pull its centre too, which comes out at −3.14 eV, so neither is given as a value.", "The highest energy at which Rb 4p holds most of the states is −9.98 eV, and the next band begins 7.15 eV above that.", "The remaining notes are on the crystal's structure and ground state.", "The magnetic order is undecided, since the orders that were compared may have ended in different structures or states.", "The ground state's band edges weren't searched for again with spin–orbit coupling, so its gap with that may be too wide."]}, "run_times": {"this_property": ["Our DFT code, r²SCAN+rVV10 single point with density of states (30 atoms, 48 k-points, 256-point k-mesh for the density of states, spin-polarised): 13 min on 16 vCPUs (Intel Xeon)."]}}